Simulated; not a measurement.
{"material": "amorphous As₂₅Te₄₉Se₂₆", "nominal_atomic_percent": {"As": 25.0, "Se": 26.0, "Te": 49.0}, "how_its_cells_were_made": "A learned potential (a NEP) cooled 6 melts of about 100 atoms (starting temperature 1200 K) at 0.7 K/ps, under 0.3 GPa, and another, PET-MAD, annealed them. VASP, in r²SCAN+rVV10 without spin, then relaxed each glass's atoms and volume at 0 K. The melts were cooled under a load, which was chosen to bring six trial glasses near their measured densities. So fast a quench leaves more disorder than a real glass has, and the composition may really crystallise or unmix.", "cell": "Number 5 of 6. One cell's values scatter about the glass's.", "atoms_in_the_cell": {"As": 24, "Se": 25, "Te": 47}, "structure": {"method": "A learned potential's quench, last relaxed in r²SCAN+rVV10 by our DFT code.", "cubic_cell_side_angstrom": 14.555, "positions_angstrom": {"As": [[3.27, 5.94, 8.34], [10.68, 3.9, 3.54], [9.49, 7.51, 7.24], [1.45, 2.76, 9.04], [3.33, 8.5, 6.61], [9.08, 12.93, 12.17], [4.39, 0.59, 8.32], [14.06, 11.99, 9.05], [4.78, 13.24, 11.27], [11.76, 1.34, 0.86], [12.56, 3.42, 1.95], [11.3, 7.84, 3.15], [8.89, 13.3, 1.05], [3.82, 11.77, 7.1], [3.89, 5.17, 1.47], [0.91, 4.1, 6.95], [1.54, 13.97, 3.7], [6.73, 6.24, 9.14], [11.07, 6.38, 1.16], [7.84, 9.39, 2.71], [12.81, 4.84, 9.17], [9.05, 7.71, 4.11], [1.35, 1.93, 3.65], [10.67, 10.33, 10.63]], "Se": [[7.22, 8.1, 7.72], [0.06, 6.49, 9.09], [10.71, 12.93, 14.0], [6.71, 4.46, 14.53], [2.37, 10.0, 8.19], [0.41, 13.81, 1.61], [1.67, 5.23, 2.47], [9.73, 10.14, 1.38], [3.05, 4.23, 10.05], [4.68, 7.29, 9.84], [8.55, 10.56, 11.74], [12.28, 11.25, 7.5], [3.03, 13.46, 9.48], [12.88, 13.37, 10.62], [13.09, 3.65, 7.08], [13.56, 9.99, 12.52], [14.07, 3.21, 10.45], [1.94, 2.11, 6.0], [7.04, 13.23, 13.37], [0.21, 10.49, 4.85], [9.22, 5.11, 2.11], [9.81, 9.37, 5.75], [4.67, 10.8, 11.12], [4.99, 4.72, 7.19], [4.39, 10.23, 5.23]], "Te": [[7.87, 6.89, 11.51], [6.48, 1.84, 13.99], [13.86, 8.09, 7.29], [1.15, 8.89, 11.8], [4.82, 3.86, 3.53], [3.98, 1.56, 1.38], [10.4, 1.16, 8.94], [4.55, 7.65, 2.28], [9.2, 1.38, 1.45], [5.56, 5.79, 12.69], [2.54, 8.63, 14.16], [12.07, 5.89, 4.68], [10.1, 11.9, 8.59], [11.94, 2.02, 12.89], [10.53, 4.37, 12.47], [1.16, 7.59, 5.27], [9.93, 8.2, 14.16], [6.25, 14.08, 2.74], [6.66, 2.84, 10.18], [0.46, 13.93, 7.47], [8.25, 3.76, 6.23], [9.44, 3.84, 8.72], [3.67, 13.15, 14.3], [10.71, 7.9, 9.58], [7.83, 0.98, 5.93], [5.2, 6.25, 5.02], [13.89, 13.17, 5.07], [13.72, 10.14, 2.56], [0.27, 6.49, 0.74], [10.12, 12.5, 3.41], [7.66, 12.53, 4.71], [1.15, 11.37, 1.02], [4.81, 10.56, 13.66], [4.61, 14.41, 5.86], [0.35, 4.84, 12.98], [8.63, 1.95, 11.94], [4.27, 12.15, 2.29], [6.64, 13.9, 9.33], [6.33, 11.49, 8.04], [12.66, 6.42, 12.41], [1.48, 2.51, 0.03], [4.56, 1.96, 11.93], [1.38, 0.82, 12.46], [10.62, 0.6, 6.28], [13.3, 1.99, 4.01], [14.35, 12.55, 12.6], [6.97, 7.84, 0.76]]}}, "density": {"method": "The volume that VASP's r²SCAN+rVV10 gave after the learned potential's quench.", "known_error": "It was about 4% under the measured density in 32 chalcogenide glasses and films.", "g_per_cm3": 5.26}, "thermal_conductivity": {"method": "Calculated by the harmonic theory of Allen and Feldman, in r²SCAN+rVV10 without spin, by our plane-wave PAW DFT code. That relaxed the cell's atoms again at its volume, to 0.003 eV/Å, and found its force constants by perturbation theory, at 300 eV and Γ. They were interpolated to 4×4×4 wavevectors, with the long-ranged forces of the Born charges. A mode's diffusivity sums its couplings to the others by the heat flux, and we gave that sum's delta function a Gaussian's standard deviation of 0.32 meV, which is four spacings of the lower half of the modes. The modes have Bose–Einstein statistics, and the structure is frozen at every temperature. Anharmonicity, the long free paths of sound waves, any electrons' heat and a film's interfaces are left out.", "known_error": "It usually reads low, and it failed its check on changes. For about 35 chalcogenide glasses and films at room temperature, it gave a median of about 0.75 of the measured value, and 0.6 to 1.15 for eight in ten. Most bulk selenides read about 0.7, as did Ge₂Sb₂Te₅, the best-measured film, while one laboratory's films and two Te-rich glasses mostly read high. It followed the changes among bulk Ge–Ga–Se glasses, but among like tellurides it did worse than assuming none. Other temperatures are unchecked, and many such glasses soften or crystallise below 600 K.", "at_300_k_w_per_m_k": 0.137, "along_x_y_and_z_at_300_k_w_per_m_k": [0.123, 0.129, 0.16], "by_temperature_w_per_m_k": {"100 K": 0.129, "150 K": 0.134, "200 K": 0.136, "250 K": 0.137, "300 K": 0.137, "400 K": 0.138, "500 K": 0.138, "600 K": 0.138}}, "dielectric_response": {"method": "Perturbation theory in r²SCAN+rVV10 by our DFT code, on one shifted k-point, with the ions' part from the harmonic modes at Γ. One soft mode can dominate that part in a cell.", "known_error": "These weren't checked against measurements, and defect levels in a quenched cell's gap can inflate them. In 99 chalcogenide cells the electronic constant was a median 6% above that of a method in VASP, and the static one 9%. In this cell, the program warned that the k-points may be too few for this response.", "electronic_dielectric_constant": 16.0, "static_dielectric_constant": 33.7, "mean_born_charges_e": {"As": 1.49, "Se": -1.3, "Te": -0.07}}, "run_times": ["r²SCAN+rVV10 relaxation, perturbation theory with a field and Allen–Feldman sums in our DFT code (96 atoms): 1,177 s on 16 vCPUs (AMD EPYC)."]}